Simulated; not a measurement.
{"formula": "Sr2RhSi3", "space_group": "Fmmm", "property": "Bader charges", "method": {"name": "r²SCAN, with Bader's analysis of the density", "program": "our DFT code", "known_error": "In our tests on over 100 crystals, our DFT code's and VASP's mean charges of an element differed by 0.01 e in the median, and by about 0.3 e at most, in perchlorates, where our DFT code's match a calculation with all the electrons."}, "notes": ["A Bader charge is not an oxidation state: in a salt it's usually smaller, and in an alloy it also counts how the atoms share the space.", "Our own script averages the atoms' charges, and gives any maximum of the density on a bond between two like atoms of a non-metal or metalloid to those atoms.", "Electrons between the atoms, as in an electride, count as an atom's unless the density has a maximum there."], "values": {"mean_charges_e": {"Sr": 1.39, "Rh": -1.37, "Si": -0.47}, "mean_basin_volumes_Å3": {"Sr": 19.2, "Rh": 27.6, "Si": 24.1}}, "structure": {"cell": {"a": 8.242, "b": 9.419, "c": 14.272}, "sites": [["Sr", "8f", 0.25, 0.25, 0.25], ["Sr", "8h", 0, 0.2466, 0], ["Rh", "8i", 0, 0, 0.1665], ["Si", "8i", 0, 0, 0.3299], ["Si", "16n", 0.2454, 0, 0.0851]], "relaxed_in": "r²SCAN", "starting_structure": "a calculated one from the Alexandria database"}, "ground_state": {"method": "r²SCAN", "program": "our DFT code", "energy_above_hull_meV_per_atom": 55, "magnetic_order": "none"}, "run_times": {"this_property": ["Our DFT code, r²SCAN single point with Bader charges (12 atoms, 360 k-points): 10 s on 16 vCPUs (AMD EPYC)."]}}